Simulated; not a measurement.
{"material": "amorphous SiO₂/largely crystalline HfO₂ with an oxide layer of 75% Ga and 25% Sc", "family": "dipole layers between amorphous silica and largely crystalline hafnia", "design": {"dopant": "Sc", "codopant": "Ga", "share": 75}, "added_cations_1e14_per_cm2": {"Ga": 5.44, "Sc": 1.81}, "method": "Learned potentials made this structure. NEP89 quenched the two films, and PET-MAD relaxed them, and then, with every mass set to 25 u, melted the middle of the stack at 5000 K, held it at 3200 K for 4.5 ps, cooled it to 1400 K in 9 ps and then to 100 K, and relaxed it. r²SCAN at 500 eV (PAW, Γ point, dipole correction) then relaxed it for up to 12 steps, towards 0.12 eV/Å. Atoms tagged 0 stayed where the potentials put them, and those tagged 2 moved as one body. The undoped stacks' and crystalline oxides' values were calculated beforehand in the DFT code, with the same PAW files. A threshold shift is the vacuum step of a blank, which is the same stack with a layer of HfO₂, less this stack's.", "check_against_measurements": "This method missed its check: for six elements, differences between mean shifts were 0.32 V off, where 0.25 was allowed and predicting no change gives 0.44. That supports a large change's direction, and not its size. The other quantities are unchecked. No measured shift was compared for Ga. Measured with Sc alone, in other stacks: −0.05 V for a whole film of its oxide, with fixed charge taken out (Adachi et al., ECS Transactions 11(4), 157, 2007).", "limits": "There is no silicon channel, gate metal or fixed charge, and the layer was put at the interface by hand. The potentials have no explicit long-range electrostatics. PET-MAD's energies favour large dipoles more than r²SCAN's do, so it probably exaggerates differences between layers. The slab's free faces can set its gap. The melt's height is fixed by an assumed volume for each oxide, which the added thickness mostly repeats.", "note": "This is one small glass. Its step scatters from glass to glass by 0.6 to 1.2 V, depending on the layer, so only the mean of many is a prediction. A state's shares are as the DFT code divides it among the atoms, and another division would give other shares.", "zero_of_the_shifts": "The blank only adds HfO₂ to HfO₂, which should shift nothing, yet its vacuum step lies 0.26 ± 0.05 V from that of the stack with no layer, for an unknown cause. So the zero of these shifts is unsure by about that much, and those from the blank were mostly more negative than the measured ones.", "threshold_shift_of_all_cells_V": {"mean": 0.043, "standard_error": 0.068, "cells": 127, "mean_from_the_stack_with_no_layer": 0.308}, "r2SCAN": {"vacuum_step_hafnia_less_silica_eV": -1.458, "slab_gap_eV": 4.108, "highest_filled_state_shares": {"O": 0.95, "Si": 0.0, "Hf": 0.04, "Ga": 0.0, "Sc": 0.0}, "lowest_empty_state_shares": {"O": 0.33, "Si": 0.02, "Hf": 0.1, "Ga": 0.05, "Sc": 0.5}, "threshold_shift_V": -0.403, "largest_force_left_eV_per_angstrom": 0.118, "dopants": {"Ga": {"effective_coordination_number": 3.94, "oxygen_bond_angstrom": 1.849, "share_of_its_oxygens_on_Si": 0.4, "share_of_its_oxygens_on_Hf": 0.65}, "Sc": {"effective_coordination_number": 4.38, "oxygen_bond_angstrom": 2.068, "share_of_its_oxygens_on_Si": 0.44, "share_of_its_oxygens_on_Hf": 0.78}}, "Si_O_Si_bridges": 41, "oxygens_on_one_Si": 14, "O_O_bonds": 0}, "structure_from_the_learned_potentials": {"cell_angstrom": [10.5, 10.5, 28.0], "elements": "O O O O Si O Si O O O O O Si O O Si Si Si O Si Si O O O Si O Si O O Si O O O Si O O O O O Si Si O O Si O O O O O Si Si O O O O O O Si Si O Si O O O Si Si O O Si O O Si O Hf Hf O O O O O O O O O O O O Hf O O Hf Hf O O O Hf Hf O O Hf O Hf Hf O Hf Hf Hf Hf O O Hf O Hf O O O O O O O O O O Hf O O O O Hf Hf Hf Hf O O O O Hf O Hf O O Hf O O Ga O Ga O O O Ga O O Sc Ga Ga O O O O O Sc O Ga", "tags": "01001111001000010100011011110001001000001110110010001011111100011010110121211222221112211222122211121112112111222212111121112122211212222221211111111111111111111111", "positions_angstrom": [[7.958, 3.794, 7.376], [6.107, 8.481, 9.737], [5.118, 6.359, 5.076], [9.864, 5.05, 5.825], [2.954, 9.613, 9.372], [0.816, 2.755, 9.5], [3.142, 4.575, 10.796], [7.48, 9.485, 11.656], [9.252, 0.925, 7.527], [0.346, 1.408, 5.394], [5.275, 3.166, 14.147], [6.62, 9.999, 7.39], [1.799, 3.466, 8.338], [5.679, 4.941, 7.165], [5.818, 0.955, 5.217], [0.453, 0.047, 12.808], [1.825, 1.175, 6.072], [7.076, 8.095, 10.924], [1.164, 7.209, 6.283], [4.845, 2.131, 5.768], [5.746, 4.946, 5.532], [6.282, 3.693, 9.42], [5.919, 1.285, 11.331], [1.703, 10.051, 6.077], [0.944, 1.258, 10.122], [2.841, 2.37, 13.729], [0.279, 7.571, 11.839], [8.316, 1.395, 12.239], [5.318, 7.782, 7.405], [0.31, 5.913, 6.857], [3.46, 8.271, 5.731], [1.77, 4.382, 11.642], [8.858, 8.914, 8.556], [5.643, 9.071, 8.339], [3.149, 8.784, 10.73], [2.117, 8.838, 8.156], [7.311, 4.863, 5.067], [4.976, 3.59, 5.016], [1.847, 2.175, 7.36], [2.095, 8.552, 6.558], [9.451, 7.519, 9.163], [0.62, 1.239, 11.717], [7.856, 0.647, 9.707], [9.296, 1.217, 5.898], [10.423, 9.083, 12.312], [3.055, 3.978, 9.269], [4.357, 10.012, 8.657], [9.771, 6.56, 7.882], [8.258, 7.111, 10.272], [6.4, 3.652, 7.849], [5.002, 7.804, 5.805], [8.697, 2.614, 5.322], [0.213, 7.54, 10.205], [8.28, 0.032, 5.348], [10.416, 0.13, 9.6], [7.17, 4.118, 11.972], [3.81, 6.022, 10.902], [9.038, 0.019, 8.808], [7.347, 0.565, 11.243], [1.963, 10.317, 13.351], [6.719, 10.214, 5.752], [3.318, 1.574, 5.494], [5.481, 2.404, 7.278], [8.865, 3.151, 14.206], [8.655, 1.59, 13.804], [8.514, 4.124, 5.879], [2.367, 0.581, 9.774], [6.064, 8.851, 5.128], [3.93, 3.551, 13.386], [6.538, 8.513, 15.241], [1.253, 4.799, 7.589], [2.728, 0.841, 14.328], [6.324, 2.403, 21.161], [9.05, 5.723, 18.808], [7.789, 2.4, 22.553], [2.573, 7.399, 18.627], [2.564, 4.241, 18.598], [1.071, 5.903, 21.164], [1.072, 9.407, 21.16], [1.074, 2.406, 21.17], [9.047, 9.416, 20.963], [3.835, 7.657, 22.92], [5.1, 1.119, 19.331], [8.425, 0.903, 17.776], [7.689, 5.709, 14.529], [6.642, 4.148, 22.983], [3.798, 9.417, 20.964], [9.528, 2.394, 18.718], [1.126, 2.247, 17.919], [3.834, 4.155, 22.93], [5.211, 7.651, 21.454], [7.794, 5.9, 22.552], [0.009, 6.111, 17.366], [1.397, 7.656, 22.973], [9.05, 2.404, 20.971], [5.205, 0.653, 21.453], [5.423, 1.792, 15.657], [4.265, 2.405, 17.139], [1.996, 0.858, 15.724], [10.456, 0.656, 21.455], [4.132, 5.757, 16.809], [3.173, 6.541, 15.299], [9.277, 9.448, 18.902], [6.647, 7.651, 22.979], [1.064, 4.335, 17.236], [7.637, 10.022, 16.343], [7.794, 9.404, 22.55], [3.315, 2.193, 18.857], [7.957, 3.752, 18.928], [9.84, 7.577, 19.357], [2.544, 5.903, 22.55], [6.321, 9.402, 21.164], [2.542, 2.404, 22.558], [9.081, 4.155, 22.927], [10.327, 0.647, 19.432], [1.39, 0.653, 22.982], [4.216, 3.559, 11.705], [4.058, 7.761, 13.765], [0.249, 9.44, 17.409], [7.489, 0.996, 14.799], [9.081, 0.652, 22.928], [1.491, 7.495, 15.306], [10.413, 4.277, 19.284], [3.897, 5.818, 18.778], [6.638, 0.653, 22.979], [9.99, 0.643, 13.993], [3.832, 0.656, 22.926], [1.393, 4.157, 22.984], [10.459, 7.656, 21.451], [3.768, 8.881, 18.467], [8.123, 4.11, 15.841], [10.458, 4.152, 21.459], [3.37, 5.052, 13.722], [9.048, 5.906, 20.967], [9.086, 7.657, 22.92], [3.801, 5.901, 20.967], [2.543, 9.408, 22.548], [3.799, 2.408, 20.972], [5.206, 4.149, 21.458], [5.064, 4.086, 19.324], [6.322, 5.899, 21.168], [7.864, 5.748, 12.541], [5.075, 7.562, 19.276], [1.562, 4.844, 15.401], [5.996, 3.079, 11.056], [7.825, 5.837, 17.101], [3.462, 7.488, 11.949], [1.69, 7.056, 12.466], [4.296, 0.313, 14.487], [6.532, 7.122, 12.079], [1.323, 0.448, 17.333], [6.744, 3.0, 16.601], [2.727, 0.21, 18.516], [1.228, 5.187, 13.297], [4.787, 9.048, 14.992], [7.639, 7.136, 15.777], [9.063, 8.281, 15.657], [5.812, 0.1, 16.664], [9.693, 3.503, 16.866], [7.725, 8.814, 17.933], [9.867, 6.332, 12.504], [6.273, 2.677, 18.641], [3.857, 8.46, 16.462], [0.167, 7.796, 16.45]]}, "structure_after_r2SCAN": {"cell_angstrom": [10.5, 10.5, 28.0], "elements": "O O O O Si O Si O O O O O Si O O Si Si Si O Si Si O O O Si O Si O O Si O O O Si O O O O O Si Si O O Si O O O O O Si Si O O O O O O Si Si O Si O O O Si Si O O Si O O Si O Hf Hf O O O O O O O O O O O O Hf O O Hf Hf O O O Hf Hf O O Hf O Hf Hf O Hf Hf Hf Hf O O Hf O Hf O O O O O O O O O O Hf O O O O Hf Hf Hf Hf O O O O Hf O Hf O O Hf O O Ga O Ga O O O Ga O O Sc Ga Ga O O O O O Sc O Ga", "tags": "01001111001000010100011011110001001000001110110010001011111100011010110121211222221112211222122211121112112111222212111121112122211212222221211111111111111111111111", "positions_angstrom": [[7.958, 3.794, 7.376], [6.135, 8.472, 9.73], [5.118, 6.359, 5.076], [9.864, 5.05, 5.825], [2.951, 9.626, 9.348], [0.815, 2.781, 9.498], [3.289, 4.586, 10.662], [7.544, 9.456, 11.646], [9.252, 0.925, 7.527], [0.346, 1.408, 5.394], [5.461, 3.157, 13.925], [6.62, 9.999, 7.39], [1.799, 3.466, 8.338], [5.679, 4.941, 7.165], [5.818, 0.955, 5.217], [0.633, 0.018, 12.764], [1.825, 1.175, 6.072], [7.111, 8.083, 10.908], [1.164, 7.209, 6.283], [4.845, 2.131, 5.768], [5.746, 4.946, 5.532], [6.297, 3.691, 9.412], [6.033, 1.282, 11.438], [1.703, 10.051, 6.077], [0.95, 1.279, 10.108], [3.011, 2.377, 13.552], [0.447, 7.57, 11.762], [8.541, 1.349, 12.086], [5.318, 7.782, 7.405], [0.31, 5.913, 6.857], [3.46, 8.271, 5.731], [1.932, 4.39, 11.526], [8.858, 8.914, 8.556], [5.643, 9.071, 8.339], [3.158, 8.82, 10.706], [2.117, 8.838, 8.156], [7.311, 4.863, 5.067], [4.976, 3.59, 5.016], [1.847, 2.175, 7.36], [2.095, 8.552, 6.558], [9.498, 7.537, 9.148], [0.766, 1.251, 11.715], [7.787, 0.606, 9.654], [9.296, 1.217, 5.898], [10.581, 9.07, 12.26], [3.122, 3.945, 9.166], [4.357, 10.012, 8.657], [9.771, 6.56, 7.882], [8.326, 7.108, 10.276], [6.4, 3.652, 7.849], [5.002, 7.804, 5.805], [8.697, 2.614, 5.322], [0.292, 7.568, 10.133], [8.28, 0.032, 5.348], [10.356, 0.182, 9.658], [7.404, 4.079, 11.863], [3.944, 6.042, 10.708], [9.02, 0.022, 8.803], [7.431, 0.537, 11.231], [2.154, 10.287, 13.252], [6.719, 10.214, 5.752], [3.318, 1.574, 5.494], [5.481, 2.404, 7.278], [9.126, 3.148, 14.028], [8.876, 1.598, 13.645], [8.514, 4.124, 5.879], [2.341, 0.591, 9.684], [6.064, 8.851, 5.128], [4.091, 3.563, 13.224], [6.796, 8.509, 15.007], [1.253, 4.799, 7.589], [2.962, 0.846, 14.155], [6.68, 2.399, 20.897], [9.368, 5.732, 18.571], [8.145, 2.397, 22.29], [2.93, 7.402, 18.41], [2.905, 4.258, 18.38], [1.427, 5.899, 20.9], [1.427, 9.404, 20.897], [1.43, 2.402, 20.907], [9.402, 9.412, 20.699], [4.191, 7.653, 22.656], [5.445, 1.092, 19.082], [8.717, 0.912, 17.53], [7.944, 5.692, 14.342], [6.997, 4.145, 22.719], [4.154, 9.414, 20.701], [9.853, 2.384, 18.464], [1.471, 2.259, 17.728], [4.189, 4.151, 22.667], [5.567, 7.648, 21.19], [8.149, 5.896, 22.289], [0.3, 6.106, 17.126], [1.752, 7.652, 22.709], [9.405, 2.4, 20.708], [5.561, 0.65, 21.189], [5.702, 1.782, 15.406], [4.592, 2.399, 16.923], [2.295, 0.88, 15.578], [10.811, 0.652, 21.192], [4.451, 5.762, 16.552], [3.448, 6.573, 15.086], [9.575, 9.443, 18.647], [7.002, 7.647, 22.715], [1.38, 4.33, 17.044], [7.906, 10.008, 16.116], [8.149, 9.401, 22.286], [3.636, 2.207, 18.622], [8.286, 3.739, 18.645], [10.165, 7.587, 19.092], [2.899, 5.899, 22.286], [6.676, 9.399, 20.9], [2.898, 2.401, 22.294], [9.437, 4.151, 22.663], [10.669, 0.627, 19.157], [1.745, 0.649, 22.718], [4.361, 3.578, 11.556], [4.285, 7.793, 13.569], [0.534, 9.433, 17.157], [7.667, 1.011, 14.582], [9.436, 0.649, 22.664], [1.734, 7.47, 15.071], [10.737, 4.281, 19.032], [4.265, 5.819, 18.517], [6.994, 0.65, 22.715], [10.159, 0.607, 13.944], [4.187, 0.652, 22.663], [1.748, 4.153, 22.721], [10.814, 7.652, 21.187], [4.115, 8.894, 18.249], [8.425, 4.124, 15.68], [10.813, 4.149, 21.195], [3.589, 5.084, 13.529], [9.404, 5.902, 20.703], [9.441, 7.653, 22.656], [4.156, 5.897, 20.703], [2.898, 9.404, 22.284], [4.154, 2.404, 20.708], [5.561, 4.146, 21.194], [5.417, 4.079, 19.065], [6.678, 5.895, 20.904], [8.041, 5.75, 12.349], [5.433, 7.562, 19.013], [1.834, 4.842, 15.213], [6.146, 3.054, 11.05], [8.108, 5.858, 16.905], [3.631, 7.472, 11.81], [1.867, 7.039, 12.334], [4.532, 0.321, 14.248], [6.594, 7.062, 12.029], [1.62, 0.435, 17.173], [7.035, 2.99, 16.339], [3.048, 0.206, 18.319], [1.395, 5.193, 13.183], [5.05, 9.077, 14.783], [7.882, 7.132, 15.56], [9.309, 8.277, 15.44], [6.066, 0.067, 16.417], [10.03, 3.486, 16.627], [7.99, 8.832, 17.715], [10.054, 6.318, 12.407], [6.604, 2.643, 18.374], [4.127, 8.46, 16.238], [0.424, 7.792, 16.212]]}, "run_times": ["melt and quench of 2 cells with the learned potential PET-MAD, 64 runs (164 atoms): 2,055 to 5,384 s each on 4 vCPUs (AMD EPYC, Intel Xeon).", "r²SCAN relaxation, 128 runs (164 atoms): 103 to 858 s each on 16 vCPUs (AMD EPYC, Intel Xeon).", "HSE06 single point, 4 runs (164 atoms): 388 to 704 s each on 16 vCPUs (AMD EPYC, Intel Xeon)."]}